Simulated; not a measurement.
{"formula": "Rb3V2F7", "space_group": "I4/mmm", "property": "band gap", "method": {"name": "HSE06, without phonons or spin–orbit coupling", "program": "dft", "known_error": "In our tests on 44 magnetic insulators of 3d metals, HSE06 missed the measured gap, mostly an edge of absorption, by 0.7 eV on average, and was usually too wide."}, "notes": ["Whether the gap is direct is judged in the zone of the magnetic cell, which is twice as large as the crystal's primitive cell and folds its bands.", "Excitations within a partly filled d shell can absorb light far below this gap.", "The remaining notes are on the crystal's structure and ground state.", "r²SCAN+U can choose the wrong magnetic order, or give one to a crystal that really has none."], "values": {"band_gap_eV": 3.54, "gap_type": "direct", "least_direct_gap_eV": 3.54, "sizes_of_the_largest_moments_within_atomic_spheres_μB": {"V": 2.27}}, "structure": {"cell": {"a": 4.183, "c": 22.191}, "sites": [["Rb", "2a", 0, 0, 0], ["Rb", "4e", 0, 0, 0.1853], ["V", "4e", 0, 0, 0.4051], ["F", "2b", 0, 0, 0.5], ["F", "4e", 0, 0, 0.3115], ["F", "8g", 0, 0.5, 0.0944]], "relaxed_in": "r²SCAN+U (U = 1 eV on V)", "starting_structure": "a calculated one from the Alexandria database"}, "ground_state": {"method": "r²SCAN+U", "program": "dft", "energy_above_hull_meV_per_atom": 0, "band_gap_eV": 2.66, "magnetic_order": "antiferromagnetic"}, "run_times": {"this_property": ["HSE06 single point with band energies (24 atoms, 20 k-points, bands at 5 k-points, spin-polarised): 71 s on 16 vCPUs (Intel Xeon)."]}}